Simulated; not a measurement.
{"formula": "Ge3N4", "space_group": "P31c", "property": "point defect", "of": {"defect": "interstitial N"}, "method": {"name": "r²SCAN supercell at one k-point, searched from several starting structures in PBEsol, relaxed in VASP, given its energies by single points in our DFT code, corrected for its size, and set against HSE06's band edges", "program": "VASP 6.6.1 for the supercells' structures, with our DFT code for their energies, our DFT code for the band edges and the permittivity, and pydefect 0.10.1 for the correction", "known_error": "This sort of defect wasn't checked systematically, but donors' levels deeper than 0.1 eV were 0.4 eV from measured ones on average, and anion vacancies' 0.6 eV; formation energies were 0.5 eV off for Schottky and Frenkel pairs, nearly all in halides, and a like calculation of neutral oxygen vacancies was 0.8 eV off. All those tests but the oxygen vacancies' had VASP's energies for the supercells, and not our DFT code's. The cells weren't relaxed again in our DFT code, which would usually change the energies only slightly. A capture's relaxation and emission peak are more sensitive to that."}, "notes": ["Charges from +3 to −3 were calculated, in a supercell of 84 atoms whose images lie 10.1 Å apart. There, at one mean-value k-point, away from Γ, VASP relaxed 28 defect structures with PBEsol, and then, with r²SCAN, the best at each charge that the defect held. A relaxation stops, often at its first step in the second functional, once it is predicted to gain under 4 meV more in the first or 8 meV in the second, and that gain is counted. One that runs out of steps may have up to 50 meV left. The size correction (after Kumagai and Oba) uses a static permittivity of 9.1 to 9.2 by axis.", "The remaining notes are on the crystal's structure and ground state.", "The gap in r²SCAN is typically 20 to 30% too narrow, by our tests."], "caution": "Some of these results are doubtful; see the notes after them.", "values": {"host_band_gap_eV": 3.8, "stable_charges": [3, 1, -1, -3], "further_charges_may_be_stable": true, "transition_levels": [{"charges": "+3/+1", "above_valence_band_eV": 1.09, "below_conduction_band_eV": 2.71}, {"charges": "+1/-1", "above_valence_band_eV": 2.43, "below_conduction_band_eV": 1.37}, {"charges": "-1/-3", "above_valence_band_eV": 3.33, "below_conduction_band_eV": 0.47}], "formation_energy_with_fermi_level_at_valence_band_top_eV": {"+3": 0.15, "+2": 1.29, "+1": 2.33, "0": 4.82, "-1": 7.19, "-2": 10.68, "-3": 13.85}, "formation_energy_with_fermi_level_in_mid_gap_eV": 4.23, "growth_for_these_energies": {"chemical_potentials_from_elements_at_0_K_eV": {"N": -0.29}, "in_equilibrium_with": ["elemental Ge"]}, "unpaired_electrons": {"+3": 0, "+1": 2, "-1": 0, "-3": 0}, "capture_of_a_carrier": {"charge_before": -1, "captures": "hole", "zero_phonon_line_eV": 2.37, "relaxation_energy_eV": 1.07, "mean_phonon_energy_meV": 71, "huang_rhys_factor": 15.1, "classical_barrier_to_nonradiative_capture_eV": 0.39, "emission_peak_if_radiative_eV": 1.3, "emission_width_at_300_K_eV": 0.69}}, "structure": {"cell": {"a": 8.215, "c": 5.94}, "sites": [["Ge", "6c", 0.0823, 0.5115, 0], ["Ge", "6c", 0.0859, 0.8326, 0.2963], ["N", "2a", 0, 0, 0.2972], ["N", "2b", "1/3", "2/3", 0.9391], ["N", "6c", 0.0032, 0.6835, 0.0428], ["N", "6c", 0.0447, 0.3884, 0.2722]], "relaxed_in": "r²SCAN", "starting_structure": "a calculated one from the Materials Project"}, "ground_state": {"method": "r²SCAN", "program": "our DFT code", "energy_above_hull_meV_per_atom": 0, "magnetic_order": "none"}, "notes_on_the_results": {"notes": ["Aligned by the mean electrostatic potential, HSE06's valence-band top lies 0.63 eV below r²SCAN's, and its conduction-band bottom 0.32 eV above r²SCAN's, whose gap is 2.84 eV with the supercell's settings. Unless it is said below, a deep level stays put while those edges move, so its depth changes by that edge's shift.", "The formation energies and levels are from single points in our DFT code with r²SCAN, at the same k-point, on the structures that VASP relaxed: the perfect cell's and the defect's at charges of +3, +2, +1, 0, −1, −2 and −3. The elements' energies are our DFT code's too, as the chemical potentials are. The structures, the spins, the orbitals that decide which states count and the relaxation that follows a capture are VASP's. So are r²SCAN's own gap and band edges above, and the energy by which the perfect crystal traps a carrier, which therefore compares only roughly with the energies here.", "The level (+3/+1) takes more than one electron at once, but there the charge +2 lies 0.05 eV higher, so near that a negative U isn't shown. The level (+1/−1) takes more than one electron at once, but there the charge 0 lies 0.06 eV higher, so near that a negative U isn't shown. The level (−1/−3) takes more than one electron at once (negative U), and there the charge −2 lies 0.16 eV higher.", "At a charge of −3, it has 3 Ge at 1.85 to 2.07 Å, and one N atom has moved 1.3 Å away from it. At a charge of −1, it has 1 N at 1.41 Å. At a charge of +1, with two unpaired electrons and 77% of the atoms' spin on one N, it has 1 N at 1.37 Å. At a charge of +3, it has 1 N at 1.12 Å, and one N atom has moved 0.7 Å towards it.", "By these energies the crystal can't form from N₂ at 1000 K and 1 bar (−1.03 eV for N), so the growth that needs the least of that gas is taken, whether or not it is the best. From its element at 0 K, whatever else that would form, it costs 0.29 eV less.", "At a charge of −1 the defect can capture a hole from the valence-band top, which frees 2.37 eV. The atoms then move, by 3.8 amu^½ Å in mass-weighted distance, and give 1.07 eV to phonons, so the emission peaks at 1.30 eV. Of that relaxation, 0.19 eV is the correction for the cell's size, mostly for the ions' polarisation beyond it. The motion and its forces are only those within the cell. By the forces that set off that motion, the phonons' mean energy is 71 meV, and so the Huang–Rhys factor is 15. That makes the band 0.65 eV wide at half its height in the cold, and 0.69 eV at 300 K. The two states' parabolas cross 0.39 eV up, which is the classical barrier to capture without light. Any error in HSE06's gap passes into these energies. This capture is at the level (0/−1), 2.37 eV above the valence-band top and 1.42 eV below the conduction-band bottom. That isn't among the levels above, since the state at a charge of 0 misses being stable by 0.06 eV where it comes nearest. In that state, with one unpaired electron and 78% of the atoms' spin on two N, it has 1 N at 1.34 Å. Stiff modes rule the phonons' mean energy, so the Huang–Rhys factor is a lower bound. The hole is taken from its band's edge, though by this method it first traps itself in this crystal, by perhaps 0.27 eV, which would lower the zero-phonon line by as much. In our tests in GaN, this method's emission peaks were 0.15 to 0.9 eV too low.", "The search stops at a charge of +3, though the defect has more electrons to lose. So a level may be missing, and the formation energy too high where the Fermi level is low.", "The size correction reaches 1.9 eV, so the energy at a charge of +3 is less sure. Each charge's spin was chosen at a k-point that splits degenerate levels, and in PBEsol unless another came close there, so a higher one may be the true one. Only its likeliest places were calculated, so a lower one may have been missed. Only the nearest neighbours are listed, so longer bonds may be left out. HSE06 often makes so wide a gap too narrow, by a few tenths of an eV or, in the widest, by over 2 eV, so levels may lie further from one edge or both than is given, and one just inside the true gap may be missed. The edges' error also passes into the formation energies of charged states, and of those with a shallow or localised carrier."]}, "run_times": {"this_property": ["Our DFT code, r²SCAN single point, 9 runs: from 20 s (28 atoms, 36 k-points) to 2.1 min (85 atoms, 1 k-point, spin-polarised) on 4 vCPUs, summing to 11 min.", "Our DFT code, HSE06 single point with band energies (28 atoms, 36 k-points, bands at 1 k-point): 1.8 min on 16 vCPUs (AMD EPYC).", "Our DFT code, r²SCAN single point with band energies (28 atoms, 80 k-points, bands at 4 k-points): 23 s on 4 vCPUs (AMD EPYC).", "Our DFT code, r²SCAN DFPT Γ-point phonons, permittivity and Born charges with their ground state (28 atoms, 80 k-points, further k-points of its own for the field's response): 2.8 min on 16 vCPUs (AMD EPYC).", "pydefect, finite-size charge corrections, 33 runs: 2 to 4 s each on 4 vCPUs (AMD EPYC), summing to 85 s.", "Its runs, timed or not, include those on the perfect crystal, and any on an element, but not those behind its hull of competing phases."]}}